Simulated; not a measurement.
{"series": "Ge on Sb in GaSb", "what_changes": "the dopant's concentration, and with it the shape of its ordered array", "about": "These values are gathered from the members' own records, and the series may have further members that aren't given here. A pair of members is compared in the methods that have both. The methods disagree on it if two put it in opposite orders, each by more than any stated margin, and it's otherwise too close to tell if one is within that margin. Signs are counted likewise. A percentage is null where the mean size is within the margin. Agreement between methods doesn't show that they're right.", "quantities": [{"quantity": "free electrons for each dopant, with holes negative", "methods_and_checks": ["Plane-wave PAW calculations in VASP 6.6.1 (our patched build) of ordered supercells with the undoped lattice, on r²SCAN's structures (with rVV10 in a layered host), with no spin–orbit coupling. Our own script unfolds their bands onto the host's."], "members": [{"member": "1.56% of the Sb sites (2.7×10²⁰ cm⁻³)", "r²SCAN": -1.0, "TASK": -1.0, "LAK": -1.0}, {"member": "3.12% of the Sb sites (5.5×10²⁰ cm⁻³)", "r²SCAN": -1.0, "TASK": -1.0, "LAK": -1.0}, {"member": "6.25% of the Sb sites (1.1×10²¹ cm⁻³)", "HSE06": -1.0, "r²SCAN": -1.0, "TASK": -1.0, "LAK": -1.0}], "agreement": {"margin": 0.15, "all methods": {"on_each_member's_sign": {"agree": 3, "disagree": 0}, "on_each_pair's_order": {"agree": 0, "disagree": 0, "too_close_to_tell": 3}}, "TASK against r²SCAN": {"on_each_member's_sign": {"agree": 3, "disagree": 0}, "on_each_pair's_order": {"agree": 0, "disagree": 0, "too_close_to_tell": 3}, "mean_difference": 0.0, "mean_absolute_difference_as_percent_of_the_mean_size": 0.0, "mean_absolute_difference_in_changes_between_members_as_percent_of_their_mean_size": null}, "LAK against r²SCAN": {"on_each_member's_sign": {"agree": 3, "disagree": 0}, "on_each_pair's_order": {"agree": 0, "disagree": 0, "too_close_to_tell": 3}, "mean_difference": 0.0, "mean_absolute_difference_as_percent_of_the_mean_size": 0.0, "mean_absolute_difference_in_changes_between_members_as_percent_of_their_mean_size": null}}}, {"quantity": "the change in the gap between the host's band edges, at the undoped lattice, in eV", "methods_and_checks": ["Plane-wave PAW calculations in VASP 6.6.1 (our patched build) of ordered supercells with the undoped lattice, on r²SCAN's structures (with rVV10 in a layered host), with no spin–orbit coupling. Our own script unfolds their bands onto the host's. None of these functionals has the carriers' dynamical screening, which narrows a real doped crystal's gap, and only the hybrid has part of their exchange. The gap's narrowing by carriers missed our check: for Si in β-Ga₂O₃ and Zn in GaAs, HSE06 gave only about 12% of that inferred from measurements, and the meta-GGAs about 5%. For 11 isovalent dopants in tetrahedral hosts and In₂O₃, HSE06's change of gap, with the lattice free, always had the measured sign, and a median error of 0.02 eV, or 18% (15 to 34% in the meta-GGAs). It missed our check on the differences between one host's dopants. The array's shape matters. For 147 dopants in two shapes of cell, scaled to one concentration, r²SCAN's change of gap differed by a median of 0.012 eV (28% of it), and for one in ten by over 0.04 eV, or more than its own size. The edges are the host's own, at Γ and at Γ, and each is the mean of any states that the dopant splits, at one k-point of the cell. Its own states, a split-off one or another valley may lie further into the gap."], "members": [{"member": "1.56% of the Sb sites (2.7×10²⁰ cm⁻³)", "r²SCAN": -0.019, "TASK": -0.028, "LAK": -0.022}, {"member": "3.12% of the Sb sites (5.5×10²⁰ cm⁻³)", "r²SCAN": -0.033, "TASK": -0.03, "LAK": -0.04}, {"member": "6.25% of the Sb sites (1.1×10²¹ cm⁻³)", "HSE06": -0.093, "r²SCAN": -0.061, "TASK": -0.058, "LAK": -0.07}], "agreement": {"margin": 0.01, "all methods": {"on_each_member's_sign": {"agree": 3, "disagree": 0}, "on_each_pair's_order": {"agree": 2, "disagree": 0, "too_close_to_tell": 1}}, "TASK against r²SCAN": {"on_each_member's_sign": {"agree": 3, "disagree": 0}, "on_each_pair's_order": {"agree": 2, "disagree": 0, "too_close_to_tell": 1}, "mean_difference": -0.001, "mean_absolute_difference_as_percent_of_the_mean_size": 13.3, "mean_absolute_difference_in_changes_between_members_as_percent_of_their_mean_size": 28.6}, "LAK against r²SCAN": {"on_each_member's_sign": {"agree": 3, "disagree": 0}, "on_each_pair's_order": {"agree": 3, "disagree": 0}, "mean_difference": -0.00633, "mean_absolute_difference_as_percent_of_the_mean_size": 16.8, "mean_absolute_difference_in_changes_between_members_as_percent_of_their_mean_size": 14.3}}}, {"quantity": "the change in the gap once the lattice is free, in eV", "methods_and_checks": ["Plane-wave PAW calculations in VASP 6.6.1 (our patched build) of ordered supercells with the undoped lattice, on r²SCAN's structures (with rVV10 in a layered host), with no spin–orbit coupling. Our own script unfolds their bands onto the host's. None of these functionals has the carriers' dynamical screening, which narrows a real doped crystal's gap, and only the hybrid has part of their exchange. The gap's narrowing by carriers missed our check: for Si in β-Ga₂O₃ and Zn in GaAs, HSE06 gave only about 12% of that inferred from measurements, and the meta-GGAs about 5%. For 11 isovalent dopants in tetrahedral hosts and In₂O₃, HSE06's change of gap, with the lattice free, always had the measured sign, and a median error of 0.02 eV, or 18% (15 to 34% in the meta-GGAs). It missed our check on the differences between one host's dopants. The array's shape matters. For 147 dopants in two shapes of cell, scaled to one concentration, r²SCAN's change of gap differed by a median of 0.012 eV (28% of it), and for one in ten by over 0.04 eV, or more than its own size. The edges are the host's own, at Γ and at Γ, and each is the mean of any states that the dopant splits, at one k-point of the cell. Its own states, a split-off one or another valley may lie further into the gap. To that is added the undoped host's change of gap, in r²SCAN, under the strain that would free the doped cell."], "members": [{"member": "1.56% of the Sb sites (2.7×10²⁰ cm⁻³)", "r²SCAN": 0.009, "TASK": 0.0, "LAK": 0.006}, {"member": "3.12% of the Sb sites (5.5×10²⁰ cm⁻³)", "r²SCAN": 0.022, "TASK": 0.025, "LAK": 0.015}, {"member": "6.25% of the Sb sites (1.1×10²¹ cm⁻³)", "HSE06": 0.015, "r²SCAN": 0.047, "TASK": 0.05, "LAK": 0.038}], "agreement": {"margin": 0.01, "all methods": {"on_each_member's_sign": {"agree": 2, "disagree": 0, "too_close_to_tell": 1}, "on_each_pair's_order": {"agree": 2, "disagree": 0, "too_close_to_tell": 1}}, "TASK against r²SCAN": {"on_each_member's_sign": {"agree": 2, "disagree": 0, "too_close_to_tell": 1}, "on_each_pair's_order": {"agree": 3, "disagree": 0}, "mean_difference": -0.001, "mean_absolute_difference_as_percent_of_the_mean_size": 19.2, "mean_absolute_difference_in_changes_between_members_as_percent_of_their_mean_size": 31.6}, "LAK against r²SCAN": {"on_each_member's_sign": {"agree": 2, "disagree": 0, "too_close_to_tell": 1}, "on_each_pair's_order": {"agree": 2, "disagree": 0, "too_close_to_tell": 1}, "mean_difference": -0.00633, "mean_absolute_difference_as_percent_of_the_mean_size": 24.4, "mean_absolute_difference_in_changes_between_members_as_percent_of_their_mean_size": 15.8}}}, {"quantity": "the Fermi level's depth into the valence band, in eV", "methods_and_checks": ["Plane-wave PAW calculations in VASP 6.6.1 (our patched build) of ordered supercells with the undoped lattice, on r²SCAN's structures (with rVV10 in a layered host), with no spin–orbit coupling. Our own script unfolds their bands onto the host's. The rise of the absorption edge, or of the Fermi level over the valence edge, missed our check: for 10 donors in oxides and GaN, HSE06's was always above the measured one, by a median of 0.24 eV, or 82%, and the meta-GGAs' by 0.23 to 0.29 eV. It had the right order in 39 of the 41 pairs of one lab's samples that differ by over 0.05 eV. Between two shapes of cell, for 120 donors and acceptors in r²SCAN, the dopant's effect on the Fermi level differed by a median of 0.006 eV (2% of its depth), and for one in ten by over 0.04 eV (9%). Its effect on the mass differed by under 4% of the mass for nine in ten."], "members": [{"member": "1.56% of the Sb sites (2.7×10²⁰ cm⁻³)", "r²SCAN": 0.162, "TASK": 0.174, "LAK": 0.162}, {"member": "3.12% of the Sb sites (5.5×10²⁰ cm⁻³)", "r²SCAN": 0.251, "TASK": 0.269, "LAK": 0.252}, {"member": "6.25% of the Sb sites (1.1×10²¹ cm⁻³)", "HSE06": 0.384, "r²SCAN": 0.381, "TASK": 0.408, "LAK": 0.382}], "agreement": {"margin": 0.03, "all methods": {"on_each_member's_sign": {"agree": 3, "disagree": 0}, "on_each_pair's_order": {"agree": 3, "disagree": 0}}, "TASK against r²SCAN": {"on_each_member's_sign": {"agree": 3, "disagree": 0}, "on_each_pair's_order": {"agree": 3, "disagree": 0}, "mean_difference": 0.019, "mean_absolute_difference_as_percent_of_the_mean_size": 7.2, "mean_absolute_difference_in_changes_between_members_as_percent_of_their_mean_size": 6.8}, "LAK against r²SCAN": {"on_each_member's_sign": {"agree": 3, "disagree": 0}, "on_each_pair's_order": {"agree": 3, "disagree": 0}, "mean_difference": 0.000667, "mean_absolute_difference_as_percent_of_the_mean_size": 0.3, "mean_absolute_difference_in_changes_between_members_as_percent_of_their_mean_size": 0.5}}}, {"quantity": "the holes' optical mass, in free electron masses", "methods_and_checks": ["Plane-wave PAW calculations in VASP 6.6.1 (our patched build) of ordered supercells with the undoped lattice, on r²SCAN's structures (with rVV10 in a layered host), with no spin–orbit coupling. Our own script unfolds their bands onto the host's. The masses missed our check against measured plasma energies: for 10 pairs of host and dopant, HSE06's median error was 32%, and the meta-GGAs' 19 to 34%. In HSE06, Mo in In₂O₃ got no mass, and counts as a miss. P in Ge was within 1%, Sn in In₂O₃ about 10% too light, C in GaAs 45% too heavy, and Nb in SrTiO₃ 65% too light. Two labs' masses for Al in ZnO themselves differ by a factor of 1.8. Between two shapes of cell, for 120 donors and acceptors in r²SCAN, the dopant's effect on the Fermi level differed by a median of 0.006 eV (2% of its depth), and for one in ten by over 0.04 eV (9%). Its effect on the mass differed by under 4% of the mass for nine in ten."], "members": [{"member": "1.56% of the Sb sites (2.7×10²⁰ cm⁻³)", "r²SCAN": 0.297, "TASK": 0.287, "LAK": 0.304}, {"member": "3.12% of the Sb sites (5.5×10²⁰ cm⁻³)", "r²SCAN": 0.314, "TASK": 0.301, "LAK": 0.319}, {"member": "6.25% of the Sb sites (1.1×10²¹ cm⁻³)", "HSE06": 0.342, "r²SCAN": 0.343, "TASK": 0.33, "LAK": 0.349}], "agreement": {"margin": 0.03, "all methods": {"on_each_member's_sign": {"agree": 3, "disagree": 0}, "on_each_pair's_order": {"agree": 1, "disagree": 0, "too_close_to_tell": 2}}, "TASK against r²SCAN": {"on_each_member's_sign": {"agree": 3, "disagree": 0}, "on_each_pair's_order": {"agree": 1, "disagree": 0, "too_close_to_tell": 2}, "mean_difference": -0.012, "mean_absolute_difference_as_percent_of_the_mean_size": 3.8, "mean_absolute_difference_in_changes_between_members_as_percent_of_their_mean_size": 6.5}, "LAK against r²SCAN": {"on_each_member's_sign": {"agree": 3, "disagree": 0}, "on_each_pair's_order": {"agree": 1, "disagree": 0, "too_close_to_tell": 2}, "mean_difference": 0.006, "mean_absolute_difference_as_percent_of_the_mean_size": 1.9, "mean_absolute_difference_in_changes_between_members_as_percent_of_their_mean_size": 4.3}}}, {"quantity": "the holes' optical mass over that of the undoped host's rigid bands with as many, less one, in %", "methods_and_checks": ["Plane-wave PAW calculations in VASP 6.6.1 (our patched build) of ordered supercells with the undoped lattice, on r²SCAN's structures (with rVV10 in a layered host), with no spin–orbit coupling. Our own script unfolds their bands onto the host's. Between two shapes of cell, for 120 donors and acceptors in r²SCAN, the dopant's effect on the Fermi level differed by a median of 0.006 eV (2% of its depth), and for one in ten by over 0.04 eV (9%). Its effect on the mass differed by under 4% of the mass for nine in ten."], "members": [{"member": "1.56% of the Sb sites (2.7×10²⁰ cm⁻³)", "r²SCAN": 1.0, "TASK": 0.0, "LAK": 1.0}, {"member": "3.12% of the Sb sites (5.5×10²⁰ cm⁻³)", "r²SCAN": 0.0, "TASK": 0.0, "LAK": 0.0}, {"member": "6.25% of the Sb sites (1.1×10²¹ cm⁻³)", "HSE06": -1.0, "r²SCAN": 0.0, "TASK": 0.0, "LAK": 0.0}], "agreement": {"margin": 8.0, "all methods": {"on_each_member's_sign": {"agree": 0, "disagree": 0, "too_close_to_tell": 3}, "on_each_pair's_order": {"agree": 0, "disagree": 0, "too_close_to_tell": 3}}, "TASK against r²SCAN": {"on_each_member's_sign": {"agree": 0, "disagree": 0, "too_close_to_tell": 3}, "on_each_pair's_order": {"agree": 0, "disagree": 0, "too_close_to_tell": 3}, "mean_difference": -0.333, "mean_absolute_difference_as_percent_of_the_mean_size": null, "mean_absolute_difference_in_changes_between_members_as_percent_of_their_mean_size": null}, "LAK against r²SCAN": {"on_each_member's_sign": {"agree": 0, "disagree": 0, "too_close_to_tell": 3}, "on_each_pair's_order": {"agree": 0, "disagree": 0, "too_close_to_tell": 3}, "mean_difference": 0.0, "mean_absolute_difference_as_percent_of_the_mean_size": null, "mean_absolute_difference_in_changes_between_members_as_percent_of_their_mean_size": null}}}, {"quantity": "the rise of the vertical absorption edge with holes, at the undoped lattice, in eV", "methods_and_checks": ["Plane-wave PAW calculations in VASP 6.6.1 (our patched build) of ordered supercells with the undoped lattice, on r²SCAN's structures (with rVV10 in a layered host), with no spin–orbit coupling. Our own script unfolds their bands onto the host's. None of these functionals has the carriers' dynamical screening, which narrows a real doped crystal's gap, and only the hybrid has part of their exchange. The rise of the absorption edge, or of the Fermi level over the valence edge, missed our check: for 10 donors in oxides and GaN, HSE06's was always above the measured one, by a median of 0.24 eV, or 82%, and the meta-GGAs' by 0.23 to 0.29 eV. It had the right order in 39 of the 41 pairs of one lab's samples that differ by over 0.05 eV."], "members": [{"member": "1.56% of the Sb sites (2.7×10²⁰ cm⁻³)", "r²SCAN": 0.279, "TASK": 0.28, "LAK": 0.271}, {"member": "3.12% of the Sb sites (5.5×10²⁰ cm⁻³)", "r²SCAN": 0.425, "TASK": 0.443, "LAK": 0.411}, {"member": "6.25% of the Sb sites (1.1×10²¹ cm⁻³)", "HSE06": 0.584, "r²SCAN": 0.625, "TASK": 0.646, "LAK": 0.603}], "agreement": {"margin": 0.03, "all methods": {"on_each_member's_sign": {"agree": 3, "disagree": 0}, "on_each_pair's_order": {"agree": 3, "disagree": 0}}, "TASK against r²SCAN": {"on_each_member's_sign": {"agree": 3, "disagree": 0}, "on_each_pair's_order": {"agree": 3, "disagree": 0}, "mean_difference": 0.0133, "mean_absolute_difference_as_percent_of_the_mean_size": 3.0, "mean_absolute_difference_in_changes_between_members_as_percent_of_their_mean_size": 5.8}, "LAK against r²SCAN": {"on_each_member's_sign": {"agree": 3, "disagree": 0}, "on_each_pair's_order": {"agree": 3, "disagree": 0}, "mean_difference": -0.0147, "mean_absolute_difference_as_percent_of_the_mean_size": 3.3, "mean_absolute_difference_in_changes_between_members_as_percent_of_their_mean_size": 4.0}}}, {"quantity": "the lattice's mean linear strain over the dopants' density, in Å³", "methods_and_checks": ["r²SCAN in VASP 6.6.1 (our patched build): the stress of an ordered supercell, relaxed at the undoped lattice, over the host's stiffness. Against measured lattices, for 17 dopants in Si, Ge, diamond, GaAs, GaSb and two oxides, the median error in the strain over the dopants' density was 0.25 Å³, or 9%, with every sign right, which passed our check. In those oxides, Nb's in SrTiO₃ was 1% too large, and Sn's in In₂O₃ 37% too small. It has no layered host."], "members": [{"member": "1.56% of the Sb sites (2.7×10²⁰ cm⁻³)", "r²SCAN": -4.43}, {"member": "3.12% of the Sb sites (5.5×10²⁰ cm⁻³)", "r²SCAN": -4.37}, {"member": "6.25% of the Sb sites (1.1×10²¹ cm⁻³)", "r²SCAN": -4.3}]}]}